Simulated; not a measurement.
{"material": "amorphous Al₀.₈Ca₀.₂O₁.₀₂N₀.₂₅ on monolayer MoS₂", "family": "amorphous insulators on monolayer channels", "design": {"channel": "MoS2", "host": "Al", "guest": "Ca", "share": 0.2, "nitrogen": 0.2}, "what": "one periodic stack of amorphous Al₀.₈Ca₀.₂O₁.₀₂N₀.₂₅ and monolayer MoS₂, with two interfaces", "formula": "Al48Ca12Mo12H8N16O64S24", "method": "A stack is periodic, with one perfect trigonal prismatic sheet of 12 formula units between the two faces of a film of the insulator. The film was melted and quenched alone by the learned potential PET-MAD, with every mass set to 25 u, and four hydrogens on each face, which extra anions balance (two H₂O in an oxide). Restraints kept it within 21 Å, the anions apart, and each hydrogen on an anion near its face. That potential, with D3's dispersion, laid the sheet on the film and set the stack's height. Then r²SCAN+rVV10 relaxed its atoms for up to about eight steps at Γ, and r²SCAN at one other k-point lined up the sheet and the film's middle by the potentials at their atoms. The insulator's edges are medians over 6 cells of the glass alone, which PET-MAD quenched and r²SCAN relaxed. They are from PBE0 with 1/ε∞ of exact exchange, in one snapshot of PET-MAD's zero-point and 300 K vibrations. The sheet is cut from the 2H crystal, as r²SCAN+rVV10 relaxes that. Its edges are the free sheet's in HSE06, each moved as spin–orbit coupling moves r²SCAN's. The code is our DFT code, but for the crystal, the spin–orbit shifts and the glass's ε∞, which are VASP's.", "check_against_measurements": {"summary": "This method failed its check, against 20 barriers for holes by photoemission on MoS₂ and WS₂ of one or more layers. A change of insulator was 1.31 eV off (root mean square), where 0.5 was allowed and predicting no change gives 1.28. The values were 1.0 eV off, and the worst, one each of TiO₂ and ZnO, 2.5 eV. Three changes of channel on silica were 0.95 eV off, against 0.57. Six conduction edges by internal photoemission were from 0.4 eV too low to 1.4 eV too high. These figures are from before hydrogen was tethered to the anions in the melt. The channel's gap, which the barrier for electrons subtracts, is unchecked, as are the density, the permittivity and the bonds.", "properties": {}}, "caveats": ["The barriers rest on the dipoles of the film's faces, which the potential and the assumed amount of hydrogen set, and the standard errors leave that out. The potential feels no long-range field, and nothing keeps a film unpolarised. So a stack's barriers are for the film's middle, between faces whose own can differ by 2 eV. An insulator that is grown on a sheet may meet it quite differently, and its screening of the sheet's gap isn't included.", "A stack has a gap if r²SCAN gives it over 0.3 eV at its one k-point. The others are averaged in, and the mean is unsound if they are the majority.", "By our own rule, a cell is partly crystallised if its cations' strongest Bragg peak is over half a perfect crystal's. Glassy ones have 0.15 to 0.4 of it, and some lie between.", "The hybrid's gaps of these glasses can miss those of real films by about 2 eV either way. Silica's is 9.9 eV against a measured 8.9 (Afanas'ev and Stesmans, 2000).", "The quick quench leaves defects in some films, such as molecules of water, or silicon with under four anions."], "against_photoemission": "This very pair wasn't compared. In the check's Al₂O₃ on monolayer MoS₂, the insulator's conduction edge over the channel's valence edge is 0.31 eV above one group's measured value, and the barrier for holes is 0.61 eV below one group's measured value. In the check's Al₂O₃ on multilayer MoS₂, the barrier for holes is within 0.1 eV of the median of 2 series of measurements (whose values span 0.0 eV). Nitrogen moves the valence edge, and this design may miss by another amount.", "this_stack": {"electron_barrier_ev": 2.748, "hole_barrier_ev": 0.812, "r2scan_gap_at_one_k_point_ev": 0.622}, "mean_of_all_stacks": {"electron_barrier_ev": 2.554, "hole_barrier_ev": 1.006, "percent_with_a_gap": 87.5}, "partly_crystallised": false, "strongest_bragg_peak_of_the_cations": 0.168, "closest_pair_across_without_hydrogen": {"atoms": "S–O", "angstrom": 2.9}, "hydrogens_on_no_anion": 0, "oxygens_with_two_or_more_hydrogens": 0, "quench_ps": 14.7, "structure_from_learned_potential": {"lattice_angstrom": [[11.0, 0.0, 0.0], [-5.5, 9.526, 0.0], [0.0, 0.0, 25.162]], "sites_fractional": [["Mo", 0.1674, 0.6696, 0.0626], ["S", 0.8313, 0.335, 0.0004], ["S", 0.8308, 0.3358, 0.1244], ["Mo", 0.3329, 0.0036, 0.0633], ["S", 0.9994, 0.6692, 0.001], ["S", 0.0001, 0.6678, 0.1235], ["Mo", 0.1643, 0.1703, 0.0631], ["S", 0.8329, 0.8371, 0.0007], ["S", 0.8294, 0.8355, 0.1239], ["Mo", 0.3314, 0.5011, 0.0627], ["S", 0.9979, 0.1691, 0.0009], ["S", 0.9977, 0.1696, 0.1247], ["Mo", 0.4989, 0.8371, 0.0629], ["S", 0.1649, 0.5018, 0.0009], ["S", 0.1655, 0.5021, 0.1243], ["Mo", 0.4962, 0.3345, 0.0618], ["S", 0.1665, 0.0049, 0.0021], ["S", 0.1668, 0.0051, 0.1247], ["Mo", 0.6652, 0.669, 0.0619], ["S", 0.3296, 0.3347, 0.0006], ["S", 0.3315, 0.3359, 0.1246], ["Mo", 0.8319, 0.0032, 0.0626], ["S", 0.4991, 0.6701, 0.001], ["S", 0.4991, 0.669, 0.1243], ["Mo", 0.665, 0.1695, 0.0625], ["S", 0.3326, 0.8382, 0.0012], ["S", 0.3325, 0.8365, 0.125], ["Mo", 0.8305, 0.5008, 0.0621], ["S", 0.498, 0.1682, 0.0006], ["S", 0.4992, 0.1708, 0.1245], ["Mo", 0.9988, 0.8368, 0.063], ["S", 0.6644, 0.5022, 1.0], ["S", 0.6618, 0.5011, 0.1225], ["Mo", 0.9974, 0.3349, 0.0626], ["S", 0.6655, 0.0031, 0.0009], ["S", 0.6655, 0.004, 0.1246], ["O", 0.9397, 0.153, 0.6616], ["O", 0.6645, 0.6602, 0.7709], ["Al", 0.8737, 0.3428, 0.303], ["Ca", 0.5232, 0.7009, 0.8485], ["N", 0.6692, 0.6585, 0.5763], ["Al", 0.3376, 0.6901, 0.7557], ["N", 0.4025, 0.3046, 0.3655], ["Al", 0.0915, 0.2491, 0.7053], ["O", 0.7754, 0.6679, 0.4837], ["Al", 0.9161, 0.8305, 0.4477], ["Al", 0.1719, 0.5312, 0.2919], ["Al", 0.8167, 0.0596, 0.4438], ["Ca", 0.0837, 0.0737, 0.5256], ["O", 0.4644, 0.1527, 0.5251], ["Al", 0.3311, 0.8049, 0.2849], ["O", 0.2006, 0.2833, 0.5751], ["Al", 0.8477, 0.7492, 0.3204], ["Al", 0.059, 0.3162, 0.4005], ["Al", 0.3552, 0.3546, 0.4328], ["Ca", 0.709, 0.2523, 0.4697], ["O", 0.5341, 0.7272, 0.5001], ["Al", 0.5614, 0.7504, 0.5692], ["O", 0.962, 0.6787, 0.7391], ["O", 0.4569, 0.8438, 0.7931], ["Ca", 0.2518, 0.5089, 0.5188], ["O", 0.7701, 0.9788, 0.7789], ["Al", 0.501, 0.5196, 0.7471], ["Ca", 0.7743, 0.2276, 0.6741], ["Al", 0.0077, 0.6682, 0.2478], ["Al", 0.7423, 0.2721, 0.834], ["N", 0.2307, 0.6786, 0.3466], ["O", 0.1537, 0.6594, 0.5222], ["O", 0.8443, 0.152, 0.2978], ["Al", 0.3779, 0.0914, 0.4631], ["N", 0.7882, 0.7395, 0.3884], ["O", 0.9719, 0.6931, 0.3159], ["O", 0.9184, 0.8334, 0.8051], ["N", 0.1786, 0.1521, 0.2868], ["Al", 0.3128, 0.5707, 0.3754], ["O", 0.055, 0.1113, 0.8456], ["O", 0.9094, 0.1141, 0.5677], ["Al", 0.67, 0.644, 0.6508], ["Al", 0.8044, 0.8425, 0.7499], ["O", 0.9804, 0.9387, 0.7145], ["O", 0.1665, 0.6196, 0.7799], ["O", 0.3175, 0.6631, 0.2482], ["O", 0.9893, 0.8259, 0.2268], ["N", 0.7001, 0.9706, 0.3892], ["Al", 0.6604, 0.7945, 0.372], ["O", 0.4539, 0.2464, 0.6275], ["Al", 0.8107, 0.5966, 0.4203], ["O", 0.5945, 0.0204, 0.703], ["Ca", 0.3996, 0.1397, 0.7466], ["O", 0.1889, 0.9062, 0.6914], ["O", 0.9095, 0.2455, 0.4411], ["O", 0.2948, 0.4677, 0.3113], ["O", 0.6883, 0.0439, 0.4937], ["O", 0.8139, 0.1711, 0.8551], ["Ca", 0.4946, 0.8748, 0.4444], ["Al", 0.064, 0.9598, 0.8415], ["Al", 0.5122, 0.8974, 0.653], ["O", 0.0961, 0.8633, 0.8903], ["O", 0.4422, 0.4816, 0.8775], ["N", 0.2109, 0.9607, 0.3521], ["O", 0.3903, 0.6267, 0.59], ["N", 0.4858, 0.9667, 0.3073], ["O", 0.0639, 0.1633, 0.3764], ["N", 0.2366, 0.4321, 0.4274], ["N", 0.7073, 0.3502, 0.314], ["O", 0.1958, 0.9634, 0.7965], ["Al", 0.1261, 0.9557, 0.2805], ["N", 0.0066, 0.7159, 0.4253], ["Ca", 0.2599, 0.3443, 0.8226], ["O", 0.7008, 0.4206, 0.4225], ["Ca", 0.8058, 0.5818, 0.8107], ["O", 0.9386, 0.4354, 0.6994], ["Al", 0.5826, 0.3071, 0.3724], ["Al", 0.7331, 0.0817, 0.5604], ["O", 0.3516, 0.7097, 0.8917], ["O", 0.1868, 0.4007, 0.6637], ["Al", 0.5986, 0.6083, 0.5021], ["O", 0.0365, 0.4148, 0.5746], ["O", 0.604, 0.1502, 0.7911], ["O", 0.0731, 0.6668, 0.6337], ["O", 0.2184, 0.0508, 0.5969], ["O", 0.9153, 0.9824, 0.4638], ["O", 0.681, 0.3752, 0.8673], ["O", 0.4869, 0.686, 0.3872], ["O", 0.1925, 0.8278, 0.2581], ["Al", 0.6674, 0.0121, 0.3218], ["N", 0.6482, 0.9217, 0.6036], ["Al", 0.4043, 0.0263, 0.3536], ["Al", 0.3401, 0.3278, 0.2983], ["O", 0.2943, 0.9074, 0.4665], ["O", 0.9409, 0.8932, 0.6084], ["Al", 0.612, 0.9989, 0.7718], ["N", 0.0443, 0.2892, 0.7693], ["Al", 0.342, 0.5654, 0.6545], ["Al", 0.031, 0.5685, 0.5717], ["Al", 0.3977, 0.087, 0.5881], ["Al", 0.2876, 0.2337, 0.6217], ["N", 0.0088, 0.4905, 0.2536], ["N", 0.5083, 0.1337, 0.4095], ["Al", 0.6657, 0.4613, 0.2708], ["Al", 0.24, 0.7983, 0.6561], ["O", 0.4724, 0.4417, 0.4853], ["O", 0.8749, 0.5692, 0.5599], ["O", 0.7558, 0.5451, 0.6614], ["O", 0.7334, 0.8147, 0.681], ["Al", 0.9953, 0.1123, 0.3101], ["Al", 0.1258, 0.7744, 0.4834], ["Ca", 0.2458, 0.7979, 0.8465], ["Al", 0.0628, 0.8576, 0.7485], ["O", 0.4915, 0.5467, 0.6768], ["Al", 0.923, 0.14, 0.8148], ["O", 0.7114, 0.2185, 0.5867], ["O", 0.383, 0.5652, 0.7756], ["Al", 0.9251, 0.5814, 0.6817], ["O", 0.4312, 0.3453, 0.766], ["Al", 0.043, 0.2746, 0.6017], ["O", 0.3881, 0.936, 0.6187], ["O", 0.0278, 0.3919, 0.3432], ["O", 0.816, 0.5483, 0.2225], ["O", 0.4848, 0.4014, 0.2543], ["Al", 0.1152, 0.7556, 0.3642], ["Al", 0.0173, 0.4478, 0.7642], ["Ca", 0.4958, 0.6212, 0.253], ["Al", 0.8644, 0.7268, 0.5547], ["Al", 0.0933, 0.9785, 0.6548], ["Al", 0.2144, 0.1299, 0.3711], ["O", 0.1892, 0.1654, 0.681], ["O", 0.6565, 0.8465, 0.2952], ["O", 0.2588, 0.1591, 0.4492], ["Al", 0.8296, 0.9622, 0.6315], ["Ca", 0.6554, 0.397, 0.5838], ["O", 0.9384, 0.9303, 0.305], ["O", 0.6946, 0.6315, 0.288], ["O", 0.8786, 0.4244, 0.8047], ["O", 0.0206, 0.8417, 0.5143], ["N", 0.3553, 0.7314, 0.6838], ["H", 0.0024, 0.4555, 0.2157], ["H", 0.7961, 0.613, 0.2038], ["H", 0.7453, 0.87, 0.2785], ["H", 0.0109, 0.8604, 0.1909], ["H", 0.4425, 0.4637, 0.9149], ["H", 0.5897, 0.3433, 0.8821], ["H", 0.3137, 0.6479, 0.9217], ["H", 0.0697, 0.8568, 0.9271]]}, "structure_after_r2scan": {"lattice_angstrom": [[11.0, 0.0, 0.0], [-5.5, 9.526, 0.0], [0.0, 0.0, 25.162]], "sites_fractional": [["Mo", 0.1701, 0.6709, 0.0608], ["S", 0.8342, 0.336, 0.9984], ["S", 0.8337, 0.3369, 0.1231], ["Mo", 0.3353, 0.0039, 0.0618], ["S", 0.0017, 0.6695, 0.9992], ["S", 0.0022, 0.668, 0.122], ["Mo", 0.1668, 0.1712, 0.0619], ["S", 0.8354, 0.8373, 0.9986], ["S", 0.8334, 0.8367, 0.1226], ["Mo", 0.3349, 0.5033, 0.0613], ["S", 0.001, 0.1706, 0.9989], ["S", 0.9994, 0.1704, 0.1237], ["Mo", 0.5014, 0.8375, 0.0613], ["S", 0.1684, 0.503, 0.9991], ["S", 0.1684, 0.5035, 0.1231], ["Mo", 0.4999, 0.336, 0.0607], ["S", 0.1693, 0.0064, 0.0003], ["S", 0.1688, 0.0048, 0.1234], ["Mo", 0.668, 0.6698, 0.0605], ["S", 0.3325, 0.3357, 0.9994], ["S", 0.3347, 0.3371, 0.1237], ["Mo", 0.8343, 0.004, 0.0608], ["S", 0.5017, 0.6709, 0.9992], ["S", 0.5024, 0.6702, 0.1235], ["Mo", 0.6679, 0.1703, 0.0608], ["S", 0.3357, 0.8393, 0.9993], ["S", 0.3352, 0.8369, 0.1239], ["Mo", 0.8335, 0.5021, 0.0605], ["S", 0.5005, 0.1693, 0.9988], ["S", 0.5021, 0.1712, 0.1235], ["Mo", 0.0016, 0.8371, 0.0612], ["S", 0.6668, 0.5026, 0.9982], ["S", 0.6658, 0.502, 0.1218], ["Mo", 0.0005, 0.3367, 0.061], ["S", 0.6674, 0.0034, 0.9987], ["S", 0.6682, 0.0043, 0.1232], ["O", 0.9378, 0.1515, 0.6627], ["O", 0.6619, 0.6589, 0.7717], ["Al", 0.8729, 0.343, 0.3024], ["Ca", 0.5207, 0.6974, 0.8473], ["N", 0.668, 0.6592, 0.5766], ["Al", 0.3355, 0.6871, 0.7559], ["N", 0.4023, 0.3065, 0.3647], ["Al", 0.0888, 0.2477, 0.7062], ["O", 0.7763, 0.6694, 0.4843], ["Al", 0.9173, 0.832, 0.4487], ["Al", 0.1718, 0.5325, 0.2917], ["Al", 0.8176, 0.0621, 0.4447], ["Ca", 0.0828, 0.0749, 0.5264], ["O", 0.4621, 0.1533, 0.5262], ["Al", 0.3309, 0.8063, 0.2844], ["O", 0.1998, 0.2823, 0.5766], ["Al", 0.8484, 0.7519, 0.3215], ["Al", 0.0596, 0.3173, 0.4001], ["Al", 0.3566, 0.3577, 0.4323], ["Ca", 0.7133, 0.2571, 0.4687], ["O", 0.5348, 0.7286, 0.5001], ["Al", 0.5595, 0.7504, 0.5694], ["O", 0.9607, 0.6765, 0.7405], ["O", 0.4547, 0.8402, 0.794], ["Ca", 0.2489, 0.509, 0.519], ["O", 0.7675, 0.9784, 0.7803], ["Al", 0.4993, 0.5175, 0.7471], ["Ca", 0.7709, 0.2239, 0.6763], ["Al", 0.0078, 0.6696, 0.2489], ["Al", 0.7432, 0.2714, 0.8358], ["N", 0.2303, 0.6801, 0.3457], ["O", 0.152, 0.6599, 0.523], ["O", 0.8448, 0.1522, 0.2963], ["Al", 0.3786, 0.0936, 0.4635], ["N", 0.7889, 0.7426, 0.3892], ["O", 0.9736, 0.6976, 0.3162], ["O", 0.9154, 0.8312, 0.8063], ["N", 0.1791, 0.1538, 0.285], ["Al", 0.3125, 0.5731, 0.3755], ["O", 0.0535, 0.1088, 0.8469], ["O", 0.9079, 0.1137, 0.5688], ["Al", 0.6687, 0.6441, 0.6511], ["Al", 0.8023, 0.842, 0.7507], ["O", 0.9783, 0.9368, 0.7159], ["O", 0.1653, 0.6174, 0.781], ["O", 0.3176, 0.6647, 0.2473], ["O", 0.9904, 0.8273, 0.2236], ["N", 0.7009, 0.9753, 0.3898], ["Al", 0.6619, 0.799, 0.3737], ["O", 0.4512, 0.2419, 0.63], ["Al", 0.8114, 0.599, 0.4205], ["O", 0.5872, 0.0179, 0.704], ["Ca", 0.399, 0.1386, 0.744], ["O", 0.1865, 0.9041, 0.6922], ["O", 0.9121, 0.2479, 0.4417], ["O", 0.2947, 0.4692, 0.3111], ["O", 0.6891, 0.0481, 0.4945], ["O", 0.8184, 0.1745, 0.8584], ["Ca", 0.4955, 0.8796, 0.4458], ["Al", 0.0619, 0.9568, 0.8423], ["Al", 0.5091, 0.8959, 0.6533], ["O", 0.0944, 0.8589, 0.891], ["O", 0.4382, 0.4795, 0.8781], ["N", 0.2117, 0.9629, 0.3516], ["O", 0.3888, 0.6256, 0.5901], ["N", 0.4861, 0.9691, 0.3064], ["O", 0.0646, 0.1644, 0.3754], ["N", 0.2372, 0.4344, 0.4272], ["N", 0.706, 0.3496, 0.3128], ["O", 0.1941, 0.9614, 0.7974], ["Al", 0.1265, 0.9574, 0.2809], ["N", 0.0067, 0.7168, 0.426], ["Ca", 0.2584, 0.3401, 0.8218], ["O", 0.7013, 0.423, 0.4213], ["Ca", 0.8041, 0.5798, 0.8107], ["O", 0.9338, 0.4327, 0.7014], ["Al", 0.5823, 0.3088, 0.3717], ["Al", 0.7324, 0.0835, 0.5614], ["O", 0.3494, 0.7059, 0.8929], ["O", 0.183, 0.3995, 0.6645], ["Al", 0.5992, 0.6094, 0.5024], ["O", 0.0367, 0.4146, 0.5744], ["O", 0.6065, 0.1496, 0.7924], ["O", 0.0699, 0.6633, 0.6348], ["O", 0.2161, 0.0496, 0.598], ["O", 0.9142, 0.9828, 0.4649], ["O", 0.6785, 0.3714, 0.8698], ["O", 0.4872, 0.6882, 0.3856], ["O", 0.1927, 0.8295, 0.2568], ["Al", 0.6676, 0.0144, 0.3219], ["N", 0.6463, 0.9217, 0.6042], ["Al", 0.4048, 0.0274, 0.3535], ["Al", 0.3398, 0.3285, 0.2973], ["O", 0.2944, 0.909, 0.4668], ["O", 0.9395, 0.8928, 0.6096], ["Al", 0.6086, 0.9962, 0.7724], ["N", 0.0418, 0.2874, 0.7705], ["Al", 0.3392, 0.5632, 0.6543], ["Al", 0.0284, 0.5671, 0.5721], ["Al", 0.3945, 0.0845, 0.5889], ["Al", 0.2856, 0.2314, 0.6231], ["N", 0.0088, 0.4922, 0.2531], ["N", 0.5092, 0.1353, 0.4093], ["Al", 0.6663, 0.4623, 0.2701], ["Al", 0.2368, 0.7954, 0.6568], ["O", 0.4741, 0.4431, 0.4847], ["O", 0.8717, 0.5668, 0.5608], ["O", 0.7534, 0.5449, 0.6627], ["O", 0.7312, 0.8142, 0.6818], ["Al", 0.9969, 0.1139, 0.3089], ["Al", 0.1257, 0.7759, 0.4842], ["Ca", 0.2446, 0.795, 0.8458], ["Al", 0.0609, 0.8556, 0.7493], ["O", 0.4895, 0.545, 0.677], ["Al", 0.922, 0.1394, 0.8164], ["O", 0.7114, 0.2188, 0.5894], ["O", 0.3805, 0.5618, 0.7761], ["Al", 0.9225, 0.5793, 0.6828], ["O", 0.4315, 0.3435, 0.7664], ["Al", 0.042, 0.2749, 0.6027], ["O", 0.3838, 0.9325, 0.6189], ["O", 0.0268, 0.3923, 0.3427], ["O", 0.8178, 0.5532, 0.2213], ["O", 0.4859, 0.4054, 0.2534], ["Al", 0.1163, 0.7579, 0.3651], ["Al", 0.0156, 0.4463, 0.7655], ["Ca", 0.4977, 0.626, 0.2583], ["Al", 0.8623, 0.725, 0.5547], ["Al", 0.0901, 0.9765, 0.6559], ["Al", 0.2159, 0.1323, 0.3717], ["O", 0.1873, 0.1638, 0.6825], ["O", 0.6602, 0.8493, 0.2966], ["O", 0.2592, 0.1608, 0.4487], ["Al", 0.8275, 0.9615, 0.6318], ["Ca", 0.652, 0.3928, 0.5853], ["O", 0.9404, 0.931, 0.3035], ["O", 0.6994, 0.6337, 0.2872], ["O", 0.8798, 0.4251, 0.8074], ["O", 0.0201, 0.8426, 0.5153], ["N", 0.3529, 0.7292, 0.6843], ["H", 0.0039, 0.4602, 0.2148], ["H", 0.802, 0.6279, 0.2093], ["H", 0.7497, 0.8741, 0.2801], ["H", 0.0423, 0.8597, 0.1909], ["H", 0.4472, 0.4577, 0.9143], ["H", 0.5813, 0.3367, 0.8777], ["H", 0.3042, 0.6287, 0.9174], ["H", 0.0454, 0.8276, 0.9242]]}, "definitions": "The barrier for holes is the channel's valence edge less the insulator's, and that for electrons is the insulator's conduction edge less the channel's. By our own rule, the glass's valence edge passes over one filled level for every 20 anions, which in oxides usually puts it 0.2 to 0.7 eV under the highest, and with nitrogen can put it further. Its conduction edge passes over up to as many empty levels that are spread over fewer than ten atoms.", "run_times": ["r²SCAN and HSE06 on the channel in our DFT code, 2 runs (3 to 12 atoms): 8 to 30 s each on 16 vCPUs (AMD EPYC, Intel Xeon).", "melt, quench and vibrations of the glass with PET-MAD, 6 runs (125 atoms): 1,982 to 4,266 s each on 4 vCPUs (AMD EPYC).", "r²SCAN relaxation of the glass in our DFT code, 6 runs (125 atoms): 83 to 219 s each on 16 vCPUs (AMD EPYC, Intel Xeon).", "levels of the glass in our DFT code, once with HSE06 and twice with dielectric-dependent PBE0, 6 runs (125 atoms): 193 to 330 s each on 16 vCPUs (AMD EPYC, Intel Xeon).", "melt and quench of the film with PET-MAD, 16 runs (148 atoms): 2,238 to 3,817 s each on 4 vCPUs (AMD EPYC).", "relaxation of the sheet on the film with PET-MAD and D3, 16 runs (184 atoms): 375 to 925 s each on 4 vCPUs (AMD EPYC).", "r²SCAN+rVV10 relaxation of the stack in our DFT code, 16 runs (184 atoms): 57 to 142 s each on 16 vCPUs (AMD EPYC, Intel Xeon)."]}